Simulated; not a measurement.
{"formula": "RbSn2VF8", "space_group": "P-1", "property": "Bader charges", "method": {"name": "r²SCAN+U+rVV10 (U = 1 eV on V), with Bader's analysis of the density", "program": "our DFT code", "known_error": "In our tests on over 100 crystals, our DFT code's and VASP's mean charges of an element differed by 0.01 e in the median, and by about 0.3 e at most, in perchlorates, where our DFT code's match a calculation with all the electrons."}, "notes": ["A Bader charge is not an oxidation state: in a salt it's usually smaller, and in an alloy it also counts how the atoms share the space.", "Our own script averages the atoms' charges, and gives any maximum of the density on a bond between two like atoms of a non-metal or metalloid to those atoms.", "The values leave out spin–orbit coupling.", "The remaining notes are on the crystal's structure and ground state.", "In our tests on five chlorides and bromides, the gap in r²SCAN with a U was up to 1.5 eV too narrow. We have tested no fluoride, whose gap may be several eV too narrow.", "r²SCAN+U+rVV10 can choose the wrong magnetic order, or give one to a crystal that really has none."], "caution": "The crystal's structure or ground state is in some doubt; see the notes after the results.", "structure": {"cell": {"a": 4.946, "b": 6.323, "c": 7.343, "alpha": 108.37, "beta": 116.89, "gamma": 83.24}, "sites": [["Rb", "1a", 0, 0, 0], ["Sn", "2i", 0.5194, 0.5506, 0.2558], ["V", "1b", 0, 0, 0.5], ["F", "2i", 0.0527, 0.2495, 0.4243], ["F", "2i", 0.3621, 0.1409, 0.772], ["F", "2i", 0.2425, 0.8299, 0.3665], ["F", "2i", 0.2092, 0.5581, -0.0674]], "relaxed_in": "r²SCAN+U+rVV10 (U = 1 eV on V)", "starting_structure": "a calculated one from the Alexandria database"}, "values": {"mean_charges_e": {"Rb": 0.91, "Sn": 1.61, "V": 2.11, "F": -0.78}, "mean_basin_volumes_Å3": {"Rb": 25.6, "Sn": 23.0, "V": 7.8, "F": 14.4}}, "ground_state": {"method": "r²SCAN+U+rVV10", "program": "our DFT code", "energy_above_hull_meV_per_atom": 21, "magnetic_order": "ferromagnetic", "kind_of_order_is_decided_in_this_method": false}, "notes_on_the_results": {"notes": ["The remaining notes are on the crystal's structure and ground state.", "The crystal's relaxation moved far from the starting structure.", "The crystal's strongest bonds, judged by their lengths, formed layers before its relaxation, and now form a three-dimensional network.", "The magnetic order is undecided, since the lowest states are too close to rank with confidence.", "The gap depends on the order: in r²SCAN+U+rVV10 and on the same k-points, another state, with opposed spins and no net moment, has a gap that is 0.06 eV wider."]}, "run_times": {"this_property": ["Our DFT code, r²SCAN+U+rVV10 single point with Bader charges (12 atoms, 240 k-points, spin-polarised): 32 s on 16 vCPUs (AMD EPYC)."]}}